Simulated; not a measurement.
{"formula": "LiNb3O8", "space_group": "Cmcm", "property": "point defect", "of": {"defect": "Mg on Li's site"}, "method": {"name": "r²SCAN supercell at one k-point, searched from several starting structures in PBEsol, corrected for its size, and set against HSE06's band edges", "program": "VASP 6.6.1, with our DFT code for the band edges and the permittivity, and pydefect 0.10.1 for the correction"}, "notes": ["Charges from +1 to −1 were calculated, in a supercell of 72 atoms whose images lie 9.6 Å apart. There, at one mean-value k-point, away from Γ, VASP relaxed ten defect structures with PBEsol, and then, with r²SCAN, the best at each charge that the defect held. A relaxation stops, often at its first step in the second functional, once it is predicted to gain under 4 meV more in the first or 8 meV in the second, and that gain is counted. One that runs out of steps may have up to 50 meV left. The size correction (after Kumagai and Oba) uses a static permittivity of 7 to 22 by axis.", "Only the nearest neighbours are listed, so longer bonds may be left out. In such a compound of Nb, HSE06's gap may be too wide as well as too narrow, and the levels' depths err with it. The edges' error also passes into the formation energies of charged states, and of those with a shallow or localised carrier.", "The remaining notes are on the crystal's structure and ground state.", "In a wide-gap oxide of Ti, V, Nb, Ta, Mo or W, the gap in r²SCAN is typically 0 to 15% below the measured edge of absorption, by our tests."], "caution": "Some of these results are doubtful; see the notes after them.", "structure": {"cell": {"a": 3.804, "b": 20.675, "c": 8.832}, "sites": [["Li", "4c", 0, 0.0139, 0.25], ["Nb", "4c", 0, 0.2596, 0.25], ["Nb", "8f", 0, 0.1274, 0.5562], ["O", "4c", 0, 0.788, 0.25], ["O", "4c", 0, 0.9208, 0.25], ["O", "8f", 0, 0.0645, 0.0746], ["O", "8f", 0, 0.2039, 0.0919], ["O", "8f", 0, 0.3469, 0.0909]], "relaxed_in": "r²SCAN", "starting_structure": "a guess, made by putting other elements into another crystal's structure, and relaxing or resizing it with learned potentials"}, "values": {"host_band_gap_eV": 4.15, "stable_charges": [1, 0], "further_charges_may_be_stable": true, "transition_levels": [{"charges": "+1/0", "above_valence_band_eV": null, "below_conduction_band_eV": null}], "formation_energy_with_fermi_level_at_valence_band_top_eV": {"+1": -2.71, "0": null}, "formation_energy_with_fermi_level_in_mid_gap_eV": -0.64, "growth_for_these_energies": {"favours_the_defect": "most", "chemical_potentials_from_elements_at_0_K_eV": {"Mg": -3.52, "Li": -2.27}, "in_equilibrium_with": ["the phases into which the crystal would decompose, in its place", "solid Nb₂O₅ from the Materials Project", "solid LiNbO₃ from the Materials Project", "solid Nb₁₂O₂₉ from the Materials Project", "solid MgNb₂O₆ from the Materials Project"]}, "unpaired_electrons": {"+1": 0, "0": 1}}, "ground_state": {"method": "r²SCAN", "program": "our DFT code", "energy_above_hull_meV_per_atom": 36, "magnetic_order": "none"}, "notes_on_the_results": {"notes": ["Aligned by the mean electrostatic potential, HSE06's valence-band top lies 0.70 eV below r²SCAN's, and its conduction-band bottom 0.36 eV above r²SCAN's, whose gap is 3.09 eV with the supercell's settings. Unless it is said below, a deep level stays put while those edges move, so its depth changes by that edge's shift.", "It isn't known whether the defect can turn negative.", "At a charge of +1, it has 3 O at 1.87 Å, where Li had 3 O at 1.87 to 1.92 Å. At a charge of 0 the defect has the localised electron. 44% of its orbital is on one Nb, with 27% in all on three more Nb nearby. The first Nb's 6 bonds to O, of 1.79 to 2.38 Å, change by between −0.03 and +0.09 Å.", "These energies put the crystal 22 meV per atom above its competing phases of other formulas, which is within the functional's error, so it is taken as level with them, which narrows the chemical potentials' range or fixes them.", "At a charge of −1 the extra electrons spread widely from each of the search's usual starting structures that settled in PBEsol, whose conduction band lies too low. So four distorted starting structures were relaxed again at a k-point where that band lies 0.33 eV higher. None gave a settled structure with those electrons localised in the gap. A DX centre isn't ruled out.", "These further numbers aren't settled. The distortion that traps the electron costs 0.77 eV, so that its light would peak at 3.23 eV.", "At a charge of 0 the electron is loosely trapped. In our tests such ones came out up to 1.1 eV deeper than in HSE06, so that charge's energy and levels aren't settled.", "These numbers aren't settled, and are only for information. With the Fermi level at the valence-band top, the formation energy came out at 1.29 eV at a charge of 0. A localised carrier's energy is from an orbital of the distorted cell without it, and moves with its band edge from r²SCAN to HSE06. Counted from the valence-band top, the runs put the level (+1/0) at 4.00 eV.", "O₂ is taken as no richer than at 1000 K and 1 bar, and all else is at 0 K. With the Fermi level less than 2.71 eV above the valence-band top its energy is below zero, so it would form until it had pushed the Fermi level back.", "The remaining notes are on the crystal's structure and ground state.", "The crystal lies 36 meV per atom above another structure of this formula, a measured one (COD 9015591) in space group P2_1/c."], "on_the_method": {"known_error": "Twenty donors' levels were 0.15 eV from measured ones on average, but the seven deeper than 0.1 eV were 0.4 off and the worst 1.4; formation energies were 0.5 eV off for Schottky and Frenkel pairs, nearly all in halides, and a like calculation of neutral oxygen vacancies was 0.8 eV off."}}, "run_times": {"this_property": ["Our DFT code, r²SCAN single point (24 atoms, 36 k-points): 11 s on 4 vCPUs (AMD EPYC).", "Our DFT code, HSE06 single point with band energies (24 atoms, 36 k-points, bands at 1 k-point): 84 s on 16 vCPUs (AMD EPYC).", "Our DFT code, r²SCAN single point with band energies (24 atoms, 80 k-points, bands at 4 k-points): 22 s on 4 vCPUs (AMD EPYC).", "Our DFT code, r²SCAN DFPT Γ-point phonons, permittivity and Born charges with their ground state (24 atoms, 36 k-points, further k-points of its own for the field's response): 49 s on 16 vCPUs (AMD EPYC).", "pydefect, finite-size charge corrections, 15 runs: 2 to 3 s each on 4 vCPUs (Intel Xeon), summing to 36 s.", "Its runs, timed or not, include those on the perfect crystal, and any on an element, but not those behind its hull of competing phases."]}}